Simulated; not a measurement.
{"formula": "Ni2Ru2Ir5", "space_group": "P-1", "property": "plasma frequency and Fermi velocity", "method": {"name": "r²SCAN", "program": "The DFT code and BoltzTraP2 26.3.1", "known_error": "In our tests on 28 metals, its plasma frequencies missed the measured ones by 13% in the median and were mostly too high, most of all in the magnets Fe and FeSn, at 1.7 and 2.6 times the measured."}, "notes": ["BoltzTraP2 interpolated the bands from 14442 irreducible k-points. The sums over the Fermi surface are at 300 K, without spin–orbit coupling. The plasma frequency is Drude's, unscreened. All electrons are taken to have one mean free path λ, which isn't calculated. Correlations that make electrons heavier are left out."], "values": {"plasma_frequency_eV": 4.62, "rms_fermi_velocity_1e5_m_per_s": 3.21, "resistivity_times_mean_free_path_1e-16_ohm_m2": 8.01, "lowest_plasma_frequency_eV": 4.32, "highest_plasma_frequency_eV": 4.8, "resistivity_times_mean_free_path_along_best_axis_1e-16_ohm_m2": 7.41, "resistivity_times_mean_free_path_along_worst_axis_1e-16_ohm_m2": 9.24}, "structure": {"cell": {"a": 4.589, "b": 4.589, "c": 7.047, "alpha": 71.39, "beta": 71.72, "gamma": 60.13}, "sites": [["Ni", "2i", 0.2236, 0.5563, 0.3315], ["Ru", "2i", 0.3338, 0.3334, 0.0036], ["Ir", "1a", 0, 0, 0], ["Ir", "2i", 0.1065, 0.7761, 0.6689], ["Ir", "2i", 0.4395, 0.1155, 0.667]], "relaxed_in": "r²SCAN", "starting_structure": "a calculated one from the Alexandria database"}, "ground_state": {"method": "r²SCAN", "program": "dft", "energy_above_hull_meV_per_atom": 56, "magnetic_order": "none"}, "notes_on_the_results": {"notes": ["The plasma frequency is 4.80 eV at 18° from [101], 4.74 at 14° from the normal to the ac plane and 4.32 at 15° from [10−1], with a root mean square of 4.62. On their own k-mesh, these sums have 1.06 states per eV and atom at the Fermi level.", "The resistivity times λ is 7.41 × 10⁻¹⁶ Ω m² at 22° from b, 7.60 at 26° from a and 9.24 at 16° from [11−1], with a harmonic mean of 8.01."]}, "run_times": {"this_property": ["r²SCAN single point with band energies, 28 runs (9 atoms, 420 k-points): from 17 s (bands at 320 k-points) to 63 s (bands at 1,083 k-points) on 16 vCPUs (Intel Xeon), summing to 21 min.", "BoltzTraP2, band interpolation and Boltzmann transport, 3 runs (9 atoms, 9 bands): from 5 s (302 irreducible k-points) to 37 s (2,422 irreducible k-points) on 4 vCPUs (AMD EPYC), summing to 50 s.", "BoltzTraP2, band interpolation and Boltzmann transport, 2 runs (9 atoms, 9 bands): 1.8 min (6,498 irreducible k-points) and 8.8 min (14,442 irreducible k-points) on 32 vCPUs (Intel Xeon).", "Together these used 11 vCPU-hours."]}}